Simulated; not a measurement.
{"formula": "C4H18Ca2Cl4O8", "space_group": "P2_1/c", "property": "electric field gradients and quadrupole couplings", "method": {"name": "r²SCAN+rVV10", "program": "dft", "known_error": "In our tests on 74 crystals, 83 quadrupole couplings of various elements lay typically 10% from the measured ones, and within 25% four times in five, though small ones can be far off."}, "notes": ["The gradients are for atoms at rest. Vzz is the tensor's principal value of largest size. A coupling is the size of eQVzz/h, for the isotope's tabulated quadrupole moment Q (Stone, IAEA, INDC(NDS)-0833, 2021). A site's number counts its element's sites in the structure's order.", "Our tests had no ²H. Where water or a CH₃, NH₃ or NH₄ group turns, a measured coupling is an average, and can be far smaller.", "The remaining notes are on the crystal's structure and ground state.", "The gap in r²SCAN+rVV10 is typically 20 to 30% too narrow, by our tests."], "caution": "Some of these results are doubtful; see the notes after them.", "values": {"sites": {"Ca": {"Vzz_1e21_V_per_m2": -2.4, "asymmetry": 0.6, "isotope": "43Ca", "quadrupole_coupling_size_MHz": 2.37, "highest_NQR_line_MHz": 0.488}, "H1": {"Vzz_1e21_V_per_m2": 2.59, "asymmetry": 0.06, "isotope": "2H", "quadrupole_coupling_size_MHz": 0.179, "highest_NQR_line_MHz": 0.137}, "H2": {"Vzz_1e21_V_per_m2": 3.51, "asymmetry": 0.15, "isotope": "2H", "quadrupole_coupling_size_MHz": 0.243, "highest_NQR_line_MHz": 0.191}, "H3": {"Vzz_1e21_V_per_m2": 3.89, "asymmetry": 0.13, "isotope": "2H", "quadrupole_coupling_size_MHz": 0.269, "highest_NQR_line_MHz": 0.21}, "H4": {"Vzz_1e21_V_per_m2": 3.88, "asymmetry": 0.13, "isotope": "2H", "quadrupole_coupling_size_MHz": 0.268, "highest_NQR_line_MHz": 0.21}, "H5": {"Vzz_1e21_V_per_m2": 3.57, "asymmetry": 0.17, "isotope": "2H", "quadrupole_coupling_size_MHz": 0.247, "highest_NQR_line_MHz": 0.195}, "H6": {"Vzz_1e21_V_per_m2": 2.65, "asymmetry": 0.07, "isotope": "2H", "quadrupole_coupling_size_MHz": 0.183, "highest_NQR_line_MHz": 0.141}, "H7": {"Vzz_1e21_V_per_m2": 3.79, "asymmetry": 0.14, "isotope": "2H", "quadrupole_coupling_size_MHz": 0.262, "highest_NQR_line_MHz": 0.206}, "H8": {"Vzz_1e21_V_per_m2": 2.71, "asymmetry": 0.05, "isotope": "2H", "quadrupole_coupling_size_MHz": 0.187, "highest_NQR_line_MHz": 0.143}, "H9": {"Vzz_1e21_V_per_m2": 3.82, "asymmetry": 0.13, "isotope": "2H", "quadrupole_coupling_size_MHz": 0.264, "highest_NQR_line_MHz": 0.206}, "C1": {"Vzz_1e21_V_per_m2": 4.01, "asymmetry": 0.2}, "C2": {"Vzz_1e21_V_per_m2": 4.25, "asymmetry": 0.18}, "O1": {"Vzz_1e21_V_per_m2": -16.0, "asymmetry": 0.9, "isotope": "17O", "quadrupole_coupling_size_MHz": 9.9, "highest_NQR_line_MHz": 2.66}, "O2": {"Vzz_1e21_V_per_m2": -15.0, "asymmetry": 0.73, "isotope": "17O", "quadrupole_coupling_size_MHz": 9.29, "highest_NQR_line_MHz": 2.57}, "O3": {"Vzz_1e21_V_per_m2": -16.5, "asymmetry": 0.84, "isotope": "17O", "quadrupole_coupling_size_MHz": 10.2, "highest_NQR_line_MHz": 2.76}, "O4": {"Vzz_1e21_V_per_m2": -15.0, "asymmetry": 0.74, "isotope": "17O", "quadrupole_coupling_size_MHz": 9.28, "highest_NQR_line_MHz": 2.56}, "Cl1": {"Vzz_1e21_V_per_m2": -1.18, "asymmetry": 0.99, "isotope": "35Cl", "quadrupole_coupling_size_MHz": 2.34, "highest_NQR_line_MHz": 1.35}, "Cl2": {"Vzz_1e21_V_per_m2": 3.06, "asymmetry": 0.92, "Vzz_axis": "towards a neighbouring H", "isotope": "35Cl", "quadrupole_coupling_size_MHz": 6.04, "highest_NQR_line_MHz": 3.42}}}, "structure": {"cell": {"a": 6.101, "b": 5.909, "c": 20.962, "beta": 93.91}, "sites": [["Ca", "4e", 0.0571, 0.168, 0.35], ["H", "4e", 0.0813, 0.2237, 0.0298], ["H", "4e", 0.1938, 0.6176, 0.4139], ["H", "4e", 0.1953, 0.2641, 0.6915], ["H", "4e", 0.2847, 0.5562, 0.2928], ["H", "4e", 0.3329, 0.5997, 0.0678], ["H", "4e", 0.3528, 0.0076, 0.0914], ["H", "4e", 0.3486, 0.1324, 0.6481], ["H", "4e", 0.3685, 0.5907, 0.5117], ["H", "4e", 0.4693, 0.1209, 0.7945], ["C", "4e", 0.0519, 0.0411, 0.0323], ["C", "4e", 0.2637, 0.58, 0.5517], ["O", "4e", 0.0925, 0.4911, 0.4185], ["O", "4e", 0.2031, 0.1311, 0.6645], ["O", "4e", 0.2047, 0.6969, 0.071], ["O", "4e", 0.331, 0.0859, 0.8129], ["Cl", "4e", 0.2034, 0.6014, 0.7436], ["Cl", "4e", 0.3709, 0.5782, 0.9162]], "relaxed_in": "r²SCAN+rVV10", "starting_structure": "a measured one from the Crystallography Open Database"}, "ground_state": {"method": "r²SCAN+rVV10", "program": "dft", "energy_above_hull_meV_per_atom": 89, "magnetic_order": "none"}, "notes_on_the_results": {"notes": ["By Löwdin's projections, Cl1's p orbital along the axis of Vzz holds 1.88 electrons, and the two across it 1.86 each on average; Cl2's p orbital along the axis of Vzz holds 1.82 electrons, and the two across it 1.89 each on average. These counts move charge from anions to cations, so they compare only between sites with like neighbours, and to about 0.03 electron. In our tests an imbalance of under 0.2 electron followed the gradient poorly.", "Where the asymmetry is near 1, Vzz's sign and axis say little."]}, "run_times": {"this_property": ["r²SCAN+rVV10 single point with electric field gradients (72 atoms, 60 k-points): 22 s on 16 vCPUs (AMD EPYC).", "r²SCAN+rVV10 single point (72 atoms, 60 k-points): 40 s on 16 vCPUs (AMD EPYC).", "Together these used 17 vCPU-minutes."]}}